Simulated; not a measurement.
{"formula": "BaNb10SiO19", "space_group": "P6_3", "property": "surface energy and band edges", "of": {"face": "(0 0 0 1)", "terminations": ["half a plane of Ba, with 3 O at 0.15 Å beneath it as cut", "half a plane of Ba, with 3 O at 0.10 Å beneath it as cut"]}, "method": {"name": "r²SCAN on a slab, with HSE06 for the band edges that are marked so", "program": "dft", "known_error": "Magnets with a gap are untested, and on ten faces of other crystals ionisation energies were on average 0.8 eV too low in r²SCAN and 0.4 eV off in HSE06, and up to 1.7 and 1.1 too low."}, "notes": ["The slab was started in the crystal's magnetic order, and no other was tried at the face.", "The band edges are the crystal's own, and leave out the face's states in the gap, which either side may hold.", "The cut leaves half of one plane on each side, and a face that ends in a whole plane can have very different values.", "The cut breaks 11.5 Ba–O (2.82 to 2.98 Å) and 11.5 Nb–O (2.08 to 2.24 Å) bonds per nm², for the two new faces together.", "The slab's two sides differ, so its energy and stress are their means, and any pair of numbers is in the order of the terminations.", "The slab's atoms weren't shaken in DFT, so any distortion that orders the orbitals at the face may have been missed. In our tests with a U on six faces whose ions have a choice of orbitals, shaking lowered two surface energies, by 12 and 23%.", "The slab is bare and stoichiometric. A learned potential (PET-OMat) chose its cut and starting positions, from which r²SCAN relaxed it, with its middle held. A reconstruction may have been missed.", "The remaining notes are on the crystal's structure and ground state.", "r²SCAN can choose the wrong magnetic order, or give one to a crystal that really has none."], "caution": "Some of these results are doubtful; see the notes after them.", "structure": {"cell": {"a": 7.772, "c": 14.521}, "sites": [["Ba", "2b", "1/3", "2/3", -0.0004], ["Nb", "2b", "1/3", "2/3", 0.2595], ["Nb", "6c", 0.0464, 0.8195, 0.4182], ["Nb", "6c", 0.1145, 0.639, 0.7528], ["Nb", "6c", 0.1368, 0.4503, 0.5917], ["Si", "2a", 0, 0, 0.2012], ["O", "2a", 0, 0, 0.3148], ["O", "6c", 0.0503, 0.7923, 0.9927], ["O", "6c", 0.079, 0.8508, 0.6716], ["O", "6c", 0.0953, 0.6427, 0.5101], ["O", "6c", 0.1001, 0.592, 0.1721], ["O", "6c", 0.1338, 0.4355, 0.839], ["O", "6c", 0.1587, 0.4245, 0.3292]], "relaxed_in": "r²SCAN", "starting_structure": "a calculated one from the Materials Project", "slab": {"atoms": 248, "thickness_A": 29.0, "surface_cell": {"a": 7.77, "b": 13.46, "gamma": 90.0}}}, "values": {"mean_surface_energy_J_per_m2": 1.38, "ionisation_energy_eV": [4.71, 3.86], "electron_affinity_eV": [4.12, 3.27], "ionisation_energy_hse06_eV": [5.05, 4.26], "electron_affinity_hse06_eV": [3.84, 3.06], "filled_surface_states_above_valence_top_eV": 0.19, "empty_surface_states_below_conduction_bottom_eV": 0.18, "mean_tensile_surface_stress_averaged_over_directions_N_per_m": -0.1, "outer_atoms_move_out_from_slab_middle_A": [{"Ba": -0.35}, {"Ba": -0.26}]}, "ground_state": {"method": "r²SCAN", "program": "dft", "energy_above_hull_meV_per_atom": 0, "magnetic_order": "antiferromagnetic"}, "notes_on_the_results": {"notes": ["The surface stress isn't converged with thickness: a thinner slab gives 0.2 N/m.", "Another cut of this face, which the learned potential puts about as low or lower, wasn't calculated to the end or failed a check.", "The remaining notes are on the crystal's structure and ground state.", "Where a spin is spread over several atoms, as here, the gap in r²SCAN was typically about half of HSE06's in our tests."]}, "run_times": {"this_property": ["The learned potential PET-OMat, first guess at the structure, which DFT may not use (124 atoms): 23 s on 4 vCPUs (AMD EPYC).", "The learned potential PET-OMat, screening and relaxations of candidate slabs, 4 runs: from 8 s (at most 96 atoms) to 4.8 min (at most 200 atoms, 1 face) on 16 vCPUs, summing to 9.2 min.", "r²SCAN single point, 7 runs (spin-polarised): from 8.9 min (124 atoms, 175 k-points) to 1.8 h (248 atoms, 35 k-points, cell with vacuum) on 32 vCPUs, summing to 5.6 h.", "r²SCAN single point, 10 runs (spin-polarised): from 2.6 min (124 atoms, 6 k-points, cell with vacuum) to 13 min (248 atoms, 8 k-points, cell with vacuum) on 16 vCPUs, summing to 57 min.", "r²SCAN relaxation in a fixed cell, 5 runs (124 atoms, spin-polarised, cell with vacuum): from 7.8 min (6 k-points, 11 steps) to 17 min (6 k-points, 22 steps) on 16 vCPUs (AMD EPYC), summing to 57 min.", "r²SCAN relaxation in a fixed cell, 4 runs (248 atoms, spin-polarised, cell with vacuum): from 16 min (6 k-points, 16 steps) to 84 min (15 k-points, 12 steps) on 32 vCPUs, summing to 3.1 h.", "r²SCAN single point with band energies, 2 runs (248 atoms, 35 k-points, bands at 17 k-points, spin-polarised, cell with vacuum): 69 to 79 min each on 32 vCPUs (Intel Xeon).", "r²SCAN single point with band energies, 3 runs (spin-polarised): from 29 s (124 atoms, 4 k-points, bands at 1 k-point) to 22 min (248 atoms, 8 k-points, bands at 14 k-points, cell with vacuum) on 16 vCPUs (AMD EPYC), summing to 24 min.", "HSE06 single point with band energies (124 atoms, 4 k-points, bands at 3 k-points, spin-polarised): 12 min on 32 vCPUs (AMD EPYC).", "HSE06 single point, 3 runs (124 atoms, 6 k-points, spin-polarised, cell with vacuum): 19 to 50 min each on 32 vCPUs (Intel Xeon), summing to 95 min.", "Together these used 455 vCPU-hours.", "These runs were for 4 cuts of its faces together."]}}